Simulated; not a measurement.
{"formula": "Cs2RhCl6", "space_group": "Fm-3m", "property": "a calculation that gave no result", "of": {"calculation": "magnetocrystalline anisotropy", "settings": {"functional": "r2SCAN", "self-consistent": true}}, "method": {"name": "magnetocrystalline anisotropy, for the crystal as relaxed in r²SCAN+rVV10", "program": "dft"}, "notes": ["The remaining notes are on the crystal's structure and ground state.", "Without a U, the gap in r²SCAN+rVV10 of a compound with moments on an open d shell can be several times too narrow.", "r²SCAN+rVV10 can choose the wrong magnetic order, or give one to a crystal that really has none."], "caution": "The crystal's structure or ground state is in some doubt; see the notes after the results.", "structure": {"cell": {"a": 10.092}, "sites": [["Cs", "8c", 0.25, 0.25, 0.25], ["Rh", "4a", 0, 0, 0], ["Cl", "24e", 0.231, 0, 0]], "relaxed_in": "r²SCAN+rVV10", "starting_structure": "a calculated one, made by putting other elements into a structure from the Materials Project or the Crystallography Open Database and relaxing it with the learned potential PET-OMat"}, "ground_state": {"method": "r²SCAN+rVV10", "program": "dft", "energy_above_hull_meV_per_atom": 0, "magnetic_order": "ferromagnetic"}, "notes_on_the_results": {"notes": ["No orbital moments are given, since with spin–orbit coupling it is left with under 0.1 eV of gap. The finest k-mesh has 243 points, with a smearing of 0.1 eV. By its cubic symmetry the crystal has no anisotropy of second order.", "The remaining notes are on the crystal's structure and ground state.", "A distortion to a lower symmetry strains the crystal by up to 0.5%, which is averaged out in the structure that is given.", "The ground state leaves out spin–orbit coupling, which is strong on Rh, and can change or remove the moments, and with them the order and any gap."]}, "run_times": {"this_calculation": ["r²SCAN single point with force-theorem magnetic anisotropy (9 atoms, 4×4×4 k-mesh, spin-polarised): 69 s on 4 vCPUs (Intel Xeon).", "r²SCAN single point with force-theorem magnetic anisotropy, stopped by an error (9 atoms, 243 k-points, spin-polarised): 86 s on 16 vCPUs (Intel Xeon).", "r²SCAN single point, 2 runs (9 atoms, spin-polarised): 41 s (4×4×4 k-mesh) and 8.3 min (243 k-points) on 4 vCPUs (Intel Xeon).", "pymatgen, Ewald sums of magnetic dipoles: 1 s on 4 vCPUs (AMD EPYC).", "r²SCAN+SOC single point (9 atoms, 243 k-points): 1.7 min on 16 vCPUs (Intel Xeon).", "Together these used 91 vCPU-minutes."]}}